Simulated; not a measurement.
{"formula": "TiV2Pt", "space_group": "P4_2/mmc", "property": "electric field gradients and quadrupole couplings", "method": {"name": "r²SCAN", "program": "dft", "known_error": "These runs use the DFT code's usual PAW data, as the ground state did."}, "notes": ["The gradients are for atoms at rest. Vzz is the tensor's principal value of largest size. A coupling is the size of eQVzz/h, for the isotope's tabulated quadrupole moment Q (Stone, IAEA, INDC(NDS)-0833, 2021).", "Spin–orbit coupling is left out, which can move the gradients at and beside Pt. In our tests it moved some heavy elements' by next to nothing, and Bi's in Bi₂Se₃ by over half.", "We haven't compared a gradient at Pt with measurement, so the known error doesn't cover it."], "caution": "Some of these results are doubtful; see the notes after them.", "values": {"sites": {"Ti": {"Vzz_1e21_V_per_m2": 4.41, "asymmetry": 0.04, "isotope": "49Ti", "quadrupole_coupling_size_MHz": 26.3, "highest_NQR_line_MHz": 5.64}, "V": {"Vzz_1e21_V_per_m2": -1.39, "asymmetry": 0.43, "isotope": "51V", "quadrupole_coupling_size_MHz": 1.74, "highest_NQR_line_MHz": 0.367}, "Pt": {"Vzz_1e21_V_per_m2": -3.4, "asymmetry": 0.92, "Vzz_axis": "at right angles to c"}}}, "structure": {"cell": {"a": 4.852, "c": 4.888}, "sites": [["Ti", "2e", 0, 0, 0.25], ["V", "4k", 0.2508, 0.5, 0.5], ["Pt", "2c", 0, 0.5, 0]], "relaxed_in": "r²SCAN", "starting_structure": "a calculated one from the Open Quantum Materials Database"}, "ground_state": {"method": "r²SCAN", "program": "dft", "energy_above_hull_meV_per_atom": 16, "magnetic_order": "antiferromagnetic"}, "notes_on_the_results": {"notes": ["By Löwdin's projections in the DFT code, Pt's d orbitals hold 8.80 electrons, and dxy + dx²−y² − (dxz + dyz)/2 − dz² is +0.02, with z along the axis of Vzz. These counts move charge from anions to cations, so they compare only between sites with like neighbours, and to about 0.03 electron. A positive imbalance makes Vzz more positive, but uneven p orbitals, which aren't counted, often outweigh it.", "The gradient at Pt is what is left of large parts that cancel.", "At Ti and V, a coarser mesh of k-points may change the gradient by up to a quarter, or by 0.04 × 10²¹ V/m² where it is small.", "The gradients are those of the magnetic state, whose order, uneven filling of the orbitals or slight distortion can give a site a gradient or an asymmetry that the structure's symmetry forbids. Where it makes a site's atoms differ, the largest is given. Vzz runs from −3.40 to −2.43 at Pt and from −1.39 to −0.98 at V. An NQR line leaves out the hyperfine field of that order, which would split it.", "Where the asymmetry is near 1, Vzz's sign and axis say little.", "The remaining notes are on the crystal's structure and ground state.", "Another structure of this formula, one from OQMD in space group Ama2, lies 8 meV per atom below the crystal.", "DFT often gives a metal weak moments that the real one lacks, so this one's may not be real."]}, "run_times": {"this_property": ["r²SCAN single point with electric field gradients (8 atoms, 3,456 k-points, spin-polarised): 87 s on 16 vCPUs (AMD EPYC).", "r²SCAN single point with electric field gradients on a coarser k-mesh as a check (8 atoms, 1,600 k-points, spin-polarised): 1.8 min on 16 vCPUs (Intel Xeon).", "r²SCAN single point (8 atoms, 686 k-points, spin-polarised): 74 s on 16 vCPUs (AMD EPYC).", "Together these used 72 vCPU-minutes."]}}